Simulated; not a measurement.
{"formula": "Th(HSO4)2(SO4)", "space_group": "P-1", "property": "elastic stiffness", "method": {"name": "r²SCAN, from the stresses under strains of about 1% with the atoms relaxed, at 0 K", "program": "dft", "known_error": "In our tests of r²SCAN on semiconductors and insulators without moments, the bulk modulus was typically 6% from the measured one (167 crystals), and the shear modulus 4%, mostly too high (57)."}, "notes": ["The constants are the independent ones, in Voigt's notation, with x along a and y in the plane of a and b.", "The first three moduli are a polycrystal's, as Hill's means of Reuss's and Voigt's bounds, and they give the sound speeds and the Debye temperature. The hydrostatic bulk modulus is a single crystal's, in the limit of zero pressure. The minimum conductivity is Cahill's estimate of what vibrations alone would carry in the same solid fully disordered, at high temperature, and isn't the crystal's.", "An elastically stable crystal can still have unstable vibrations.", "The values leave out spin–orbit coupling.", "The remaining notes are on the crystal's structure and ground state.", "The gap in r²SCAN is typically 20 to 30% too narrow, by our tests.", "With spin–orbit coupling a gap in r²SCAN is usually too narrow, so it needn't be nearer the real one than the gap without."], "structure": {"cell": {"a": 5.785, "b": 9.04, "c": 9.58, "alpha": 65.08, "beta": 87.75, "gamma": 88.82}, "sites": [["Th", "2i", 0.2461, 0.3244, 0.3239], ["H", "2i", 0.1313, 0.7747, 0.0935], ["H", "2i", 0.4503, 0.1785, 0.7717], ["S", "2i", 0.2501, 0.398, 0.6881], ["S", "2i", 0.2546, 0.6951, 0.925], ["S", "2i", 0.2632, 0.8765, 0.4084], ["O", "2i", 0.0168, 0.4292, 0.7357], ["O", "2i", 0.0593, 0.7109, 0.8282], ["O", "2i", 0.0722, 0.7675, 0.4995], ["O", "2i", 0.1974, 0.0448, 0.379], ["O", "2i", 0.2205, 0.8207, 0.9958], ["O", "2i", 0.286, 0.2155, 0.7887], ["O", "2i", 0.2698, 0.5329, 0.049], ["O", "2i", 0.2691, 0.4294, 0.5261], ["O", "2i", 0.3054, 0.8594, 0.2646], ["O", "2i", 0.4242, 0.4888, 0.7267], ["O", "2i", 0.4682, 0.7499, 0.8328], ["O", "2i", 0.4748, 0.8301, 0.5003]], "relaxed_in": "r²SCAN", "starting_structure": "a calculated one from the Materials Project"}, "values": {"bulk_modulus_GPa": 44.9, "shear_modulus_GPa": 23.5, "young_modulus_GPa": 60.0, "poisson_ratio": 0.28, "elastically_stable": true, "elastic_constants_GPa": {"C11": 105, "C12": 39.5, "C13": 42.8, "C22": 56.6, "C23": 26.2, "C33": 66.0, "C44": 19.1, "C55": 38.1, "C66": 31.1, "C14": 3.3, "C15": 3.1, "C16": -5.0, "C24": 0.7, "C25": 4.1, "C26": -7.9, "C34": 9.6, "C35": 4.3, "C36": -5.1, "C45": -3.1, "C46": -3.2, "C56": 1.5}, "density_g_per_cm3": 3.82, "hydrostatic_bulk_modulus_GPa": 40.4, "bulk_modulus_bounds_GPa": [40.4, 49.4], "shear_modulus_bounds_GPa": [21.4, 25.6], "universal_anisotropy_index": 1.2, "bulk_over_shear_modulus": 1.91, "young_moduli_along_x_y_z_GPa": [66.2, 38.2, 42.0], "linear_compressibilities_along_x_y_z_per_TPa": [0.62, 13.1, 11.0], "longitudinal_sound_speed_km_per_s": 4.47, "transverse_sound_speed_km_per_s": 2.48, "mean_sound_speed_km_per_s": 2.76, "debye_temperature_K": 353, "minimum_lattice_thermal_conductivity_W_per_m_K": 0.97}, "ground_state": {"method": "r²SCAN", "program": "dft", "energy_above_hull_meV_per_atom": 0, "magnetic_order": "none"}, "run_times": {"this_property": ["r²SCAN relaxation in a fixed cell for the elastic constants, 13 runs (36 atoms, 45 k-points): from 37 s (6 steps) to 73 s (10 steps) on 16 vCPUs (AMD EPYC), summing to 13 min."]}}